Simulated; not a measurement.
{"formula": "NiGeSe3", "space_group": "C2/m", "property": "phonon spectrum", "method": {"name": "harmonic phonons by finite displacements in r²SCAN+rVV10", "program": "The DFT code for the forces and phonopy 4.13 for the interpolation, with our own scripts for the force constants and sums", "known_error": "In our tests of r²SCAN on insulators without moments, the highest optical frequency at Γ, without any longitudinal shift, was typically 1.3% from the measured one (91 crystals) and the entropy at 298 K 1.2% (62), with nine in ten within about 6 and 4%, but one soft polar mode was 30% too low."}, "notes": ["The force constants are from frozen waves at 6 distinct wavevectors, on a superlattice that is at least 7 Å across.", "The LO–TO splitting is from Born charges and ε∞ found by perturbation theory with r²SCAN.", "The sums over the modes are given whether or not the crystal survives to each temperature, and leave out anharmonicity and thermal expansion.", "An instability between the calculated wavevectors could be missed, as could a weak one to a uniform strain.", "The Debye temperature is that of a Debye spectrum with the same mean frequency, and can lie far from the usual one, which rests on the sound waves.", "The dispersion's lines are in the reciprocal axes of the conventional cell, and run from Γ up to the wave that doubles the primitive cell. A point with * is interpolated, which is least sure for the lowest branches, and can make a real mode imaginary. At ζ = 0 the longitudinal modes have their shift for that direction. On a superlattice under 10 Å across, a low mode with * can be off by half or more, as one was in our test of HfVGe.", "Wavevectors q are in the reciprocal axes of the conventional cell."], "caution": "Some of these results are doubtful; see the notes after them.", "structure": {"cell": {"a": 14.774, "b": 3.513, "c": 9.271, "beta": 104.78}, "sites": [["Ni", "4i", 0.1194, 0, 0.4676], ["Ge", "4i", 0.4133, 0, 0.2017], ["Se", "4i", 0.1303, 0, 0.9699], ["Se", "4i", 0.3159, 0, 0.3728], ["Se", "4i", 0.4204, 0, 0.7003]], "relaxed_in": "r²SCAN+rVV10", "starting_structure": "a calculated one from the Alexandria database"}, "values": {"has_imaginary_modes": false, "highest_frequency_cm-1": 321, "optical_frequencies_at_gamma_cm-1": [37, 43, 49, 56, 64, 72, 74, 94, 95, 113, 135, 168, 172, 177, 207, 208, 220, 256, 262, 264, 281, 286, 288, 289, 289, 309, 321], "frequencies_at_zone_boundary_cm-1": {"q = (1, 0, 0)": [17, 25, 33, 44, 45, 48, 50, 57, 76, 78, 93, 93, 117, 140, 168, 172, 176, 204, 206, 213, 257, 261, 264, 285, 286, 288, 288, 296, 312, 315], "q = (0, 0, 1/2)": [21, 26, 27, 32, 36, 50, 58, 59, 74, 81, 88, 93, 110, 133, 168, 172, 177, 206, 210, 221, 256, 262, 264, 281, 287, 288, 289, 289, 317, 320], "q = (1, 0, 1/2)": [26, 29, 37, 42, 43, 46, 57, 64, 74, 81, 87, 88, 117, 139, 168, 172, 176, 205, 206, 213, 257, 261, 264, 285, 286, 288, 288, 295, 312, 316], "q = (1/2, 1/2, 1/2)": [53, 57, 75, 76, 99, 100, 105, 109, 122, 133, 138, 139, 147, 149, 152, 156, 192, 201, 207, 213, 255, 273, 276, 278, 279, 279, 284, 285, 289, 290], "q = (1/2, 1/2, 0)": [57, 59, 71, 77, 100, 101, 103, 108, 121, 134, 136, 138, 145, 150, 154, 156, 193, 200, 208, 213, 255, 273, 276, 278, 279, 279, 284, 285, 288, 291]}, "dispersion_cm-1": {"(ζ, 0, 0)": {"ζ = 0": [0, 0, 0, 37, 43, 49, 56, 64, 72, 74, 94, 95, 113, 136, 168, 172, 177, 207, 208, 220, 256, 262, 263, 284, 287, 288, 289, 291, 311, 321], "ζ = 1/2*": [10, 17, 28, 38, 45, 47, 53, 60, 75, 77, 93, 95, 114, 139, 168, 172, 176, 206, 208, 216, 256, 261, 264, 284, 286, 288, 289, 293, 311, 318], "ζ = 1": [17, 25, 33, 44, 45, 48, 50, 57, 76, 78, 93, 93, 117, 140, 168, 172, 176, 204, 206, 213, 257, 261, 264, 285, 286, 288, 288, 296, 312, 315]}, "(0, ζ, 0)": {"ζ = 0": [0, 0, 0, 37, 43, 49, 56, 64, 72, 74, 94, 95, 113, 135, 169, 172, 177, 207, 208, 220, 256, 263, 273, 281, 287, 289, 289, 291, 309, 321], "ζ = 1/2*": [57, 59, 71, 77, 100, 101, 103, 108, 122, 133, 137, 138, 145, 150, 154, 156, 193, 200, 208, 212, 255, 273, 276, 278, 279, 279, 285, 285, 288, 291], "ζ = 1": [17, 25, 33, 44, 45, 48, 50, 57, 76, 78, 93, 93, 117, 140, 168, 172, 176, 204, 206, 213, 257, 261, 264, 285, 286, 288, 288, 296, 312, 315]}, "(0, 0, ζ)": {"ζ = 0": [0, 0, 0, 37, 43, 49, 56, 64, 72, 74, 94, 96, 113, 135, 168, 172, 177, 207, 208, 220, 256, 262, 263, 282, 287, 288, 289, 290, 316, 321], "ζ = 1/4*": [11, 18, 19, 37, 39, 50, 56, 61, 74, 79, 89, 95, 112, 134, 168, 172, 177, 207, 209, 221, 256, 262, 263, 281, 287, 288, 289, 290, 316, 321], "ζ = 1/2": [21, 26, 27, 32, 36, 50, 58, 59, 74, 81, 88, 93, 110, 133, 168, 172, 177, 206, 210, 221, 256, 262, 264, 281, 287, 288, 289, 289, 317, 320]}}, "density_of_states": {"bin_width_cm-1": 20, "percent_of_modes": [0, 3, 8, 9, 9, 6, 8, 4, 6, 7, 6, 0, 2, 10, 18, 3, 0]}, "mean_frequency_cm-1": 173, "mean_frequency_by_element_cm-1": {"Ni": 201, "Ge": 200, "Se": 155}, "debye_temperature_of_the_mean_frequency_K": 332, "widest_gap_cm-1": 34, "branch_groups": [{"branches": 20, "range_cm-1": [0, 221], "kinetic_energy_percent": {"Se": 72, "Ni": 15, "Ge": 13}}, {"branches": 10, "range_cm-1": [255, 321], "kinetic_energy_percent": {"Se": 35, "Ge": 35, "Ni": 30}}], "zero_point_energy_meV_per_atom": 32.2, "vibrational_free_energy_meV_per_atom": {"50 K": 31, "100 K": 27, "200 K": 6, "298 K": -25, "600 K": -162, "1000 K": -404}, "vibrational_entropy_J_per_K_mol_atoms": {"50 K": 4.9, "100 K": 12.8, "200 K": 25.7, "298 K": 34.7, "600 K": 51.5, "1000 K": 64.1}, "isochoric_heat_capacity_J_per_K_mol_atoms": {"50 K": 7.8, "100 K": 15.3, "200 K": 21.4, "298 K": 23.2, "600 K": 24.5, "1000 K": 24.8}, "isochoric_specific_heat_at_298_K_J_per_g_K": 0.315, "mean_on_site_force_constant_N_per_m": {"Ni": 167, "Ge": 214, "Se": 142}, "rms_displacement_along_one_axis_at_298_K_Å": {"Ni": 0.113, "Ge": 0.116, "Se": 0.121}, "rms_displacement_along_one_axis_at_0_K_Å": {"Ni": 0.045, "Ge": 0.043, "Se": 0.045}, "rms_displacement_by_axis_at_298_K_Å": {"Ni": {"a": 0.135, "b": 0.087, "c": 0.118}, "Ge": {"a": 0.136, "b": 0.091, "c": 0.124}, "Se": {"a": 0.15, "b": 0.093, "c": 0.124}}}, "ground_state": {"method": "r²SCAN+rVV10", "program": "dft", "energy_above_hull_meV_per_atom": 49, "magnetic_order": "none"}, "notes_on_the_results": {"notes": ["The optical frequencies at Γ are without the shift of the longitudinal modes, which takes none above the highest.", "The zone's boundary is listed only where a wave doubles the cell. The softest mode there has 64% of its kinetic energy on Se, 19% on Ge and 17% on Ni, and moves the atoms mostly along c.", "The displacements are rough, since they rest on long waves that slide layers, chains or molecules past one another.", "The remaining notes are on the crystal's structure and ground state.", "The crystal's relaxation moved far from the starting structure.", "At its size, the gap in r²SCAN+rVV10 is typically 20 to 40% too narrow, by our tests, and can be under half the real one."]}, "run_times": {"this_property": ["r²SCAN+rVV10 single point, 83 runs: from 16 s (10 atoms, 256 k-points) to 69 s (20 atoms, 128 k-points) on 16 vCPUs (AMD EPYC), summing to 64 min.", "r²SCAN DFPT permittivity and Born charges with their ground state (10 atoms, 120 k-points, further k-points of its own for the field's response): 87 s on 16 vCPUs (AMD EPYC).", "phonopy, phonon spectrum and thermal properties from given force constants (10 atoms): 4 s on 4 vCPUs (AMD EPYC).", "phonopy, phonon density of states from given force constants (10 atoms): 3 s on 4 vCPUs (AMD EPYC).", "phonopy, phonon dispersion from given force constants (10 atoms): 1 s on 4 vCPUs (AMD EPYC).", "Together these used 17 vCPU-hours."]}}